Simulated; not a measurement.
{"formula": "Bi8Se3", "space_group": "R-3m", "property": "surface energy and work function", "of": {"face": "(0 1 -1 2)", "terminations": ["Bi, with Se at 0.28 Å and Bi at 1.06 Å beneath it as cut", "Se, with Bi at 1.08 Å beneath it as cut"]}, "method": {"name": "r²SCAN+rVV10 on a slab", "program": "dft", "known_error": "In our r²SCAN tests, work functions were 0.2 eV too low on average and up to 0.7 (37 faces of 16 crystals), and five elements' mean surface energies within 21% of measurement; compounds' are untested."}, "notes": ["The surface stress is rough: in our test on one face of a metal, it went from 0.8 to 1.9 N/m with the mesh and the thickness.", "Layers, chains or molecules can stay where the learned potential left them, with forces under the limit, so the outer atoms' moves are unsure.", "The cut isn't flat, but goes round some atoms.", "The cut breaks 4.2 Bi–Se (2.91 to 3.09 Å) and 3.2 Bi–Bi (3.03 Å) bonds per nm², besides 4.2 Bi–Se (3.49 Å) and 3.2 Bi–Bi (3.62 Å) contacts, for the two new faces together.", "The slab's two sides differ, so its energy and stress are their means, and any pair of numbers is in the order of the terminations.", "The slab is bare and stoichiometric. A learned potential (PET-OMat) chose its cut and starting positions, from which r²SCAN+rVV10 relaxed it, with its middle held. A reconstruction may have been missed, and no other thickness was tried.", "The values leave out spin–orbit coupling."], "caution": "The crystal's structure or ground state is in some doubt; see the notes after the results.", "values": {"mean_surface_energy_J_per_m2": 0.56, "work_function_eV": [4.22, 4.21], "mean_tensile_surface_stress_averaged_over_directions_N_per_m": 0.5, "outer_atoms_move_out_from_slab_middle_A": [{"Bi": 0.01}, {"Se": -0.36}]}, "structure": {"cell": {"a": 4.368, "c": 64.606}, "sites": [["Bi", "6c", 0, 0, 0.0873], ["Bi", "6c", 0, 0, 0.1797], ["Bi", "6c", 0, 0, 0.3609], ["Bi", "6c", 0, 0, 0.4467], ["Se", "3a", 0, 0, 0], ["Se", "6c", 0, 0, 0.2833]], "relaxed_in": "r²SCAN+rVV10", "starting_structure": "a calculated one, made by putting other elements into a structure from the Materials Project or the Crystallography Open Database and relaxing it with the learned potential PET-OMat", "slab": {"atoms": 33, "thickness_A": 11.3, "surface_cell": {"a": 4.37, "b": 21.68, "gamma": 90.0}}}, "ground_state": {"method": "r²SCAN+rVV10", "program": "dft", "energy_above_hull_meV_per_atom": 7, "magnetic_order": "none"}, "notes_on_the_results": {"notes": ["Another cut of this face gives 0.56 J/m², as the mean of its two sides.", "Another cut of this face gives 0.64 J/m².", "The remaining notes are on the crystal's structure and ground state.", "The ground state's bands, in r²SCAN+rVV10, touch or overlap only slightly, and that functional can close a real gap.", "Spin–orbit coupling takes the ground state's density of states at the Fermi level from 0.06 to 0.13 per eV per atom."]}, "run_times": {"this_property": ["The learned potential PET-OMat, first guess at the structure, which DFT may not use (11 atoms): 7 s on 4 vCPUs (AMD EPYC).", "The learned potential PET-OMat, screening and relaxations of candidate slabs, 3 runs (at most 128 atoms): from 74 s (1 face) to 6.2 min (15 faces) on 16 vCPUs, summing to 9.7 min.", "r²SCAN+rVV10 relaxation in a fixed cell, 7 runs (cell with vacuum): from 19 s (11 atoms, 81 k-points, 5 steps) to 11 min (66 atoms, 10 k-points, 12 steps) on 16 vCPUs, summing to 19 min.", "r²SCAN+rVV10 single point, 11 runs: from 6 s (11 atoms, 169 k-points, cell with vacuum) to 5.9 min (66 atoms, 21 k-points, cell with vacuum) on 16 vCPUs, summing to 14 min.", "Together these used 11 vCPU-hours.", "These runs were for 7 cuts of its faces together."]}}